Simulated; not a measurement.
{"formula": "ScCu8In3", "space_group": "R3m", "property": "orbital make-up of the electronic states", "method": {"name": "r²SCAN, with Löwdin's projections of the states", "program": "our DFT code", "known_error": "In our tests on 61 crystals, our DFT code and VASP agreed within 0.05 eV on a centre and 1 point on a share nine times in ten, but another choice of orbitals often changes a share by 10 to 60% of itself, and typically moves a centre by 0.1 eV, or by 0.3 for an early metal's d and 0.7 for a metal's p."}, "notes": ["Our DFT code projects the states on free atoms' orbitals, made orthogonal by Löwdin's method, and our own script averages over energy, so counts and shares are approximate.", "A shell's centre is the mean energy of the middle 80% of its filled states, over all its element's atoms, and its marks are the means around their 10% and 90% points. Its count includes its share of the bonds, so a formally empty shell has one too.", "Energies are from the Fermi level, and states are counted down to −12 eV, or −17 for Sc 3d, In 5s and In 5p. A shell may have gaps between its marks, so its centre is a mean and needn't be a level. Weight in a distant band can pull a mark far out, and the centre too.", "Densities of states are of both spins, and are converged to about 5%, except beside narrow peaks and in dips. Those at the Fermi level are averaged over about 0.1 eV, so beside a steep edge they take in its tail.", "The rest of the states lies in shells that aren't named, such as most elements' outer s, or in no orbital, as between the atoms. Most metals' empty p shells aren't projected on, so their neighbours' counts and shares take in part of that weight.", "The d shell of Sc is wide enough to take in part of the neighbours' states, so its weight in the filled states and at the Fermi level can be too high.", "These states are calculated without spin–orbit coupling, which would split In 5p."], "structure": {"cell": {"a": 4.971, "c": 24.454}, "sites": [["Sc", "3a", 0, 0, 0], ["Cu", "3a", 0, 0, 0.1868], ["Cu", "3a", 0, 0, 0.687], ["Cu", "9b", 0.1669, 0.8331, 0.2704], ["Cu", "9b", 0.1666, 0.8334, 0.7701], ["In", "3a", 0, 0, 0.3736], ["In", "3a", 0, 0, 0.4987], ["In", "3a", 0, 0, 0.8759]], "relaxed_in": "r²SCAN", "starting_structure": "a calculated one from the Alexandria database"}, "values": {"filled_shells": {"Sc 3d": {"electrons_per_atom": 1.9, "centre_eV": -2.36, "lower_mark_eV": -5.4, "upper_mark_eV": -0.4}, "Cu 3d": {"electrons_per_atom": 9.7, "centre_eV": -3.13, "lower_mark_eV": -4.3, "upper_mark_eV": -2.0}, "In 5s": {"electrons_per_atom": 1.2, "centre_eV": -6.0, "lower_mark_eV": -9.2, "upper_mark_eV": -1.4}, "In 5p": {"electrons_per_atom": 2.6, "centre_eV": -3.63, "lower_mark_eV": -7.4, "upper_mark_eV": -0.5}}, "states_at_the_fermi_level_per_eV_per_atom": 0.18, "mean_states_per_eV_per_atom_in_ranges_from_the_fermi_level": {"−1.5 to 0 eV": 0.42, "−0.3 to 0 eV": 0.28, "0 to 0.3 eV": 0.18, "0 to 1.5 eV": 0.33}, "shares_at_the_fermi_level_percent": {"In 5p": 34, "Cu 3d": 22, "Sc 3d": 14, "In 5s": 6, "the rest": 24}, "states_at_the_fermi_level_per_eV_per_atom_of_its_element": {"Sc 3d": 0.29, "Cu 3d": 0.059, "In 5s": 0.045, "In 5p": 0.24}}, "ground_state": {"method": "r²SCAN", "program": "our DFT code", "energy_above_hull_meV_per_atom": 5, "magnetic_order": "none"}, "notes_on_the_results": {"notes": ["Within 1.5 eV of the Fermi level the density of states, per eV and atom and averaged over about 0.1 eV, is highest (0.71) at the upper end of that range. Within 1.5 eV of the Fermi level it is lowest (0.17) at +0.35 eV."]}, "run_times": {"this_property": ["Our DFT code, r²SCAN single point with density of states (12 atoms, 9×9×9 k-mesh, 16×16×16 k-mesh for the density of states): 78 s on 16 vCPUs (AMD EPYC)."]}}